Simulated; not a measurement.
{"formula": "CePtAl4Ge2", "space_group": "R-3m", "property": "magnetic moments under pressure", "method": {"name": "r²SCAN, from cells of slightly less and more volume with the shape and atoms relaxed, at 0 K", "program": "dft", "known_error": "In our tests of r²SCAN on three strongly magnetic metals, the net moment's fall with pressure was within 12% of the measured one in two of them, but three times too small in YFe₂, and in 29 crystals whose d ln m/d ln V was 1 or more, another meta-GGA found no magnetic order in half, and typically differed by a factor of two in the rest."}, "notes": ["The values leave out spin–orbit coupling.", "The remaining notes are on the crystal's structure and ground state.", "r²SCAN leaves the 4f electron of trivalent Ce at the Fermi level, which can make an insulator a metal. A partly filled 4f shell has several states in r²SCAN, and a calculation can end in one that is up to 0.1 eV per atom above the lowest.", "r²SCAN can give a metal moments that are too large, or that the real one lacks, and can choose the wrong order."], "caution": "Some of these results are doubtful; see the notes after them.", "structure": {"cell": {"a": 4.187, "c": 31.951}, "sites": [["Ce", "3a", 0, 0, 0], ["Pt", "3b", 0, 0, 0.5], ["Al", "6c", 0, 0, 0.1904], ["Al", "6c", 0, 0, 0.4211], ["Ge", "6c", 0, 0, 0.2749]], "relaxed_in": "r²SCAN", "starting_structure": "a calculated one from the Open Quantum Materials Database"}, "values": {"log_moment_slope_with_log_volume": 0.68, "hydrostatic_bulk_modulus_GPa": 90.3}, "ground_state": {"method": "r²SCAN", "program": "dft", "energy_above_hull_meV_per_atom": 0, "magnetic_order": "antiferromagnetic", "kind_of_order_is_decided_in_this_method": false}, "notes_on_the_results": {"notes": ["With 2% less and more volume (steps of 0.02 in ln V), and the shape and atoms relaxed, in the same magnetic order, the pressure changes by +1.87 and −1.74 GPa, which is a bulk modulus of 90.3 GPa. Each 1% of volume changes a by 0.31% and c by 0.37%.", "The integral of the spin density's size, which is 0.14 μB per atom, changes by −1.52% when squeezed and by +1.21% when stretched, so d ln m/d ln V is 0.68.", "Its elastic constants didn't settle whether the structure is mechanically stable, and these results are for it with its symmetry kept.", "The remaining notes are on the crystal's structure and ground state.", "The magnetic order is undecided, since the lowest states are too close to rank with confidence."]}, "run_times": {"this_property": ["r²SCAN relaxation in a fixed cell, with its SCF unconverged, 4 runs (32 atoms, 144 k-points, spin-polarised): 15 to 20 min each on 16 vCPUs (AMD EPYC), summing to 71 min.", "r²SCAN relaxation in a fixed cell, 4 runs (32 atoms, 144 k-points, spin-polarised): from 17 min (3 steps) to 82 min (5 steps) on 32 vCPUs, summing to 3.8 h.", "r²SCAN relaxation in a fixed cell, 5 runs (32 atoms, 144 k-points, spin-polarised): from 17 min (1 step) to 30 min (4 steps) on 16 vCPUs (AMD EPYC), summing to 2.0 h.", "Together these used 170 vCPU-hours."]}}